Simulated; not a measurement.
{"formula": "Ta2Pd", "space_group": "P4/nmm", "property": "electric field gradients and quadrupole couplings", "method": {"name": "r²SCAN", "program": "our DFT code", "known_error": "In our tests on 74 crystals, 83 quadrupole couplings of various elements lay typically 10% from the measured ones, and within 25% four times in five, though small ones can be far off."}, "notes": ["The gradients are for atoms at rest. Vzz is the tensor's principal value of largest size. A coupling is the size of eQVzz/h, for the isotope's tabulated quadrupole moment Q (Stone, IAEA, INDC(NDS)-0833, 2021). A site's number counts its element's sites in the structure's order.", "Spin–orbit coupling is left out, which can move the gradients at and beside Ta. In our tests it moved some heavy elements' by next to nothing, and Bi's in Bi₂Se₃ by over half.", "The gradient at Pd is what is left of large parts that cancel. In our repeats of gradients over 0.3 × 10²¹ V/m² that passed our other checks, our DFT code's and VASP's sizes differed by over a quarter at 3 of 36 sites of Pd and 12 of 55 of Pt."], "caution": "Some of these results are doubtful; see the notes after them.", "values": {"sites": {"Ta1": {"Vzz_1e21_V_per_m2": 9.67, "asymmetry": 0.0, "isotope": "181Ta", "quadrupole_coupling_size_MHz": 741, "highest_NQR_line_MHz": 159}, "Ta2": {"Vzz_1e21_V_per_m2": 1.82, "asymmetry": 0.0, "isotope": "181Ta", "quadrupole_coupling_size_MHz": 140, "highest_NQR_line_MHz": 29.9}, "Pd": {"Vzz_1e21_V_per_m2": -9.0, "asymmetry": 0.0, "Vzz_axis": "along c (towards a neighbouring Ta)", "isotope": "105Pd", "quadrupole_coupling_size_MHz": 144, "highest_NQR_line_MHz": 43.1}}}, "structure": {"origin_choice": 2, "cell": {"a": 3.286, "c": 9.398}, "sites": [["Ta", "2c", 0.25, 0.25, 0.0854], ["Ta", "2c", 0.25, 0.25, 0.7339], ["Pd", "2c", 0.25, 0.25, 0.4146]], "relaxed_in": "r²SCAN", "starting_structure": "a calculated one from the Open Quantum Materials Database"}, "ground_state": {"method": "r²SCAN", "program": "our DFT code", "energy_above_hull_meV_per_atom": 0, "magnetic_order": "none"}, "notes_on_the_results": {"notes": ["By Löwdin's projections, Pd's d orbitals hold 9.20 electrons, and dxy + dx²−y² − (dxz + dyz)/2 − dz² is +0.02, with z along the axis of Vzz. These counts move charge from anions to cations, so they compare only between sites with like neighbours, and to about 0.03 electron. A positive imbalance makes Vzz more positive, but uneven p orbitals, which aren't counted, often outweigh it.", "At Ta1 and Ta2, a coarser mesh of k-points may change the gradient by up to a quarter, or by 0.04 × 10²¹ V/m² where it is small."]}, "run_times": {"this_property": ["Our DFT code, r²SCAN single point with electric field gradients (6 atoms, 3,888 k-points): 10 s on 16 vCPUs (AMD EPYC).", "Our DFT code, r²SCAN single point with electric field gradients (6 atoms, 1,960 k-points): 14 s on 4 vCPUs (AMD EPYC).", "Our DFT code, r²SCAN single point (6 atoms, 864 k-points): 10 s on 4 vCPUs (AMD EPYC).", "Together these used 4.3 vCPU-minutes."]}}